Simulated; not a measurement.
{"formula": "Au8In3Sn", "space_group": "Cm", "property": "relaxed structure and formation energy", "method": {"name": "r²SCAN", "program": "dft", "known_error": "On alloys and other crystals with few anions or none in our tests, it missed measured formation enthalpies by 0.05 eV per atom and volumes by 1.5% on average. Its competing phases and elements may have used any of our builds. Put on one zero, their energies agreed within 0.13 meV per atom in nine of ten, but about one magnetic run in fifty ended in another state."}, "notes": ["The values with spin–orbit coupling rest on a further run, with no atom moved. All the others leave it out.", "The hull is built from a list of measured and predicted phases of these elements, in the same method. Most of those were relaxed by a learned potential and then loosely by DFT, which in a few left the potential's cell as it was.", "In our tests the cohesive energies of 22 transition metals missed by 0.4 eV per atom on average, and a compound carries its elements' errors in proportion.", "The states at the Fermi level are averaged over about 0.1 eV.", "A label such as Au1 counts that element's sites, in the structure's order.", "The formation energy is relative to fcc Au, tetragonal In and grey Sn.", "Our list of phases has no other structure of this formula, so none was compared.", "r²SCAN puts grey tin, the reference for Sn, about 0.1 eV per atom too far below white tin, the metal (against the real difference in Mehl et al., arXiv:2010.07168). So a metal's formation energy can be about 0.1 eV too high for each Sn atom, as our fit to measured intermetallics also finds, with a wide scatter. That changes its energy above the hull only where elemental Sn is a competing phase."], "structure": {"cell": {"a": 10.829, "b": 8.833, "c": 6.886, "beta": 128.11}, "sites": [["Au", "2a", 0, 0, 0], ["Au", "2a", 0.1921, 0, 0.8452], ["Au", "2a", 0.4688, 0, 0.8737], ["Au", "2a", 0.6891, 0, 0.4064], ["Au", "4b", 0.2001, 0.2629, 0.1302], ["Au", "4b", 0.4697, 0.2582, 0.6175], ["In", "2a", 0.9293, 0, 0.3098], ["In", "4b", 0.2775, 0.2722, 0.7612], ["Sn", "2a", 0.4182, 0, 0.3563]], "relaxed_in": "r²SCAN", "before_relaxation": {"source": "a calculated one from the Alexandria database", "space_group": "Cm", "cell": {"a": 10.737, "b": 9.045, "c": 7.019, "beta": 128.49}, "sites": [["Au", "2a", 0, 0, 0], ["Au", "2a", 0.1781, 0, 0.8193], ["Au", "2a", 0.4488, 0, 0.8333], ["Au", "2a", 0.6626, 0, 0.3829], ["Au", "4b", 0.1802, 0.2699, 0.0992], ["Au", "4b", 0.4443, 0.2649, 0.5896], ["In", "2a", 0.9145, 0, 0.2902], ["In", "4b", 0.2637, 0.2805, 0.7573], ["Sn", "2a", 0.3863, 0, 0.3391]]}}, "values": {"formation_energy_eV_per_atom": -0.124, "energy_above_hull_meV_per_atom": 42, "cohesive_energy_eV_per_atom": 3.28, "band_gap_eV": 0.0, "states_at_fermi_level_per_eV_per_atom": 0.34, "unenhanced_sommerfeld_coefficient_mJ_per_K2_per_mol_of_atoms": 0.8, "density_g_per_cm3": 13.07, "volume_Å3_per_atom": 21.59, "magnetic_order": "none", "formation_energy_with_spin_orbit_eV_per_atom": -0.126, "band_gap_with_spin_orbit_eV": 0.0, "states_at_fermi_level_with_spin_orbit_per_eV_per_atom": 0.35, "dimensions_of_bonding": 3, "is_polar": true, "nearest_neighbours_Å": {"Au–In": 2.67, "Au–Sn": 2.73, "Au–Au": 2.77}, "neighbours": {"Au1": "3 In (1 at 2.67 and 2 at 2.77 Å) and 6 Au at 2.86 to 3.32 Å", "Au2": "3 In (2 at 2.76 and 1 at 2.96 Å), 1 Sn at 2.78 Å and 6 Au (3 at 2.86, 1 at 2.88 and 2 at 3.01 Å)", "Au3 and Au5": "6 Au at 2.77 to 3.01 Å, 2 In at 2.88 to 3.13 Å and 1 Sn at 2.98 to 3.25 Å", "Au4": "1 Sn at 2.73 Å, 3 In (2 at 2.84 and 1 at 3.06 Å) and 6 Au at 2.88 to 3.32 Å", "Au6": "1 Sn at 2.74 Å, 6 Au (4 at 2.77 to 2.89 and 2 at 3.23 to 3.25 Å) and 3 In (1 at 2.81, 1 at 2.84 and 1 at 2.85 Å)", "In1 and In2": "7 Au at 2.67 to 3.13 Å", "Sn": "7 Au at 2.73 to 3.25 Å"}, "shortest_distances_of_other_pairs_Å": {"In–In": 3.65, "In–Sn": 3.68}, "lowest_mixture_of_other_formulas": [{"formula": "Au10In3", "space_group": "P6_3/m", "share_of_atoms": 0.619, "formation_energy_eV_per_atom": -0.131, "structure_is_from": "the Materials Project"}, {"formula": "Au2InSn", "space_group": "P2_1/m", "share_of_atoms": 0.333, "formation_energy_eV_per_atom": -0.214, "structure_is_from": "Alexandria"}, {"formula": "AuIn", "space_group": "Cmcm", "share_of_atoms": 0.048, "formation_energy_eV_per_atom": -0.28, "structure_is_from": "our own calculations"}], "energy_above_that_mixture_meV_per_atom": 42}, "notes_on_the_results": {"notes": ["DFT reaches this structure both by itself and after a learned potential has taken the relaxation's first steps. No distortion of lower symmetry was looked for, except any that an order of spins or orbitals brings, so the crystal may be unstable against one.", "The relaxed crystal is itself among the listed phases, one from Alexandria.", "No lower state came from starting with parallel spins."]}, "run_times": {"relaxation_and_ground_state": ["The learned potential PET-MAD, first guess at the structure, which DFT may not use (12 atoms): 18 s on 4 vCPUs (AMD EPYC).", "r²SCAN single point, 3 runs (12 atoms): from 31 s (45 k-points, spin-polarised) to 45 s (5×5×5 k-mesh, light settings) on 4 vCPUs (Intel Xeon), summing to 1.9 min.", "r²SCAN single point, 3 runs (12 atoms): from 13 s (5×5×5 k-mesh, spin-polarised, light settings) to 15 s (7×7×7 k-mesh) on 16 vCPUs (AMD EPYC), summing to 41 s.", "r²SCAN relaxation, 3 runs (12 atoms): from 9 s (60 k-points, 5 steps) to 37 s (180 k-points, 8 steps) on 16 vCPUs (AMD EPYC), summing to 77 s.", "r²SCAN single point with band energies (12 atoms, 192 k-points, bands at 246 k-points): 25 s on 16 vCPUs (AMD EPYC).", "r²SCAN single point with density of states (12 atoms, 80 k-points, 640-point k-mesh for the density of states): 18 s on 16 vCPUs (AMD EPYC).", "r²SCAN+SOC single point with density of states (12 atoms, 80 k-points, 640-point k-mesh for the density of states): 78 s on 16 vCPUs (AMD EPYC).", "Together these used 73 vCPU-minutes."]}}